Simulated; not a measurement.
{"formula": "BaAg3Al5", "space_group": "Cmcm", "property": "orbital make-up of the electronic states", "method": {"name": "r²SCAN, with Löwdin's projections of the states", "program": "our DFT code", "known_error": "In our tests on 61 crystals, our DFT code and VASP agreed within 0.05 eV on a centre and 1 point on a share nine times in ten, but another choice of orbitals often changes a share by 10 to 60% of itself, and typically moves a centre by 0.1 eV, or by 0.3 for an early metal's d and 0.7 for a metal's p."}, "notes": ["Our DFT code projects the states on free atoms' orbitals, made orthogonal by Löwdin's method, and our own script averages over energy, so counts and shares are approximate.", "A shell's centre is the mean energy of the middle 80% of its filled states, over all its element's atoms, and its marks are the means around their 10% and 90% points. Its count includes its share of the bonds, so a formally empty shell has one too.", "Energies are from the Fermi level, and states are counted down to −12 eV, or −17 for Ba 5p and Al 3p. A shell may have gaps between its marks, so its centre is a mean and needn't be a level. Weight in a distant band can pull a mark far out, and the centre too.", "Densities of states are of both spins, and are converged to about 5%, except beside narrow peaks and in dips. Those at the Fermi level are averaged over about 0.1 eV, so beside a steep edge they take in its tail.", "The rest of the states lies in shells that aren't named, such as most elements' outer s, or in no orbital, as between the atoms. Most metals' empty p shells aren't projected on, so their neighbours' counts and shares take in part of that weight.", "The empty d shell of Ba is projected on for the shares, and not for the counts.", "The d shell of Ba is wide enough to take in part of the neighbours' states, so its weight at the Fermi level can be too high.", "These states are calculated without spin–orbit coupling, which would split Ba 5p."], "structure": {"cell": {"a": 4.261, "b": 13.243, "c": 13.329}, "sites": [["Ba", "4c", 0, 0.162, 0.25], ["Ag", "4c", 0, 0.8772, 0.25], ["Ag", "8f", 0, 0.3861, 0.5425], ["Al", "4a", 0, 0, 0], ["Al", "8f", 0, 0.193, 0.5641], ["Al", "8f", 0, 0.4426, 0.1499]], "relaxed_in": "r²SCAN", "starting_structure": "a calculated one from the Alexandria database"}, "values": {"filled_shells": {"Ba 5p": {"electrons_per_atom": 6.0, "centre_eV": -13.72, "lower_mark_eV": -13.9, "upper_mark_eV": -13.3}, "Ag 4d": {"electrons_per_atom": 9.7, "centre_eV": -5.92, "lower_mark_eV": -6.8, "upper_mark_eV": -4.8}, "Al 3p": {"electrons_per_atom": 2.4, "centre_eV": -3.31, "lower_mark_eV": -7.5, "upper_mark_eV": -0.6}}, "states_at_the_fermi_level_per_eV_per_atom": 0.32, "mean_states_per_eV_per_atom_in_ranges_from_the_fermi_level": {"−1.5 to 0 eV": 0.39, "−0.3 to 0 eV": 0.34, "0 to 0.3 eV": 0.29, "0 to 1.5 eV": 0.27}, "shares_at_the_fermi_level_percent": {"Al 3p": 56, "Ba 5d": 17, "Ag 4d": 6, "the rest": 21}, "states_at_the_fermi_level_per_eV_per_atom_of_its_element": {"Ba 5d": 0.49, "Ag 4d": 0.054, "Al 3p": 0.32}}, "ground_state": {"method": "r²SCAN", "program": "our DFT code", "energy_above_hull_meV_per_atom": 14, "magnetic_order": "none"}, "notes_on_the_results": {"notes": ["Within 1.5 eV of the Fermi level the density of states, per eV and atom and averaged over about 0.1 eV, is highest (0.46) at −1.05 eV. Within 1.5 eV of the Fermi level it is lowest (0.22) at +0.50 eV."]}, "run_times": {"this_property": ["Our DFT code, r²SCAN single point with density of states, 2 runs (18 atoms, 243 k-points, 1,280-point k-mesh for the density of states): 63 to 72 s each on 16 vCPUs (AMD EPYC).", "Of these, the runs added for the analysis of the shells (methods run: r²SCAN) used 19 vCPU-minutes.", "Of these, the runs added for the analysis of the Fermi level (methods run: r²SCAN) used 17 vCPU-minutes.", "A calculation may also rest on runs that weren't added for it."]}}